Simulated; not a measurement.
{"formula": "CoGa2", "space_group": "I4/mmm", "property": "orbital make-up of the electronic states", "method": {"name": "r²SCAN, with Löwdin's projections of the states", "program": "our DFT code", "known_error": "In our tests on 61 crystals, our DFT code and VASP agreed within 0.05 eV on a centre and 1 point on a share nine times in ten, but another choice of orbitals often changes a share by 10 to 60% of itself, and typically moves a centre by 0.1 eV, or by 0.3 for an early metal's d and 0.7 for a metal's p."}, "notes": ["Our DFT code projects the states on free atoms' orbitals, made orthogonal by Löwdin's method, and our own script averages over energy, so counts and shares are approximate.", "A shell's centre is the mean energy of the middle 80% of its filled states, over all its element's atoms, and its marks are the means around their 10% and 90% points. Its count includes its share of the bonds, so a formally empty shell has one too.", "Energies are from the Fermi level, and states are counted down to −12 eV, or −17 for Ga 4s and Ga 4p. A shell may have gaps between its marks, so its centre is a mean and needn't be a level. Weight in a distant band can pull a mark far out, and the centre too.", "Densities of states are of both spins, and are converged to about 5%, except beside narrow peaks and in dips. Those at the Fermi level are averaged over about 0.1 eV, so beside a steep edge they take in its tail.", "The rest of the states lies in shells that aren't named, such as most elements' outer s, or in no orbital, as between the atoms. Most metals' empty p shells aren't projected on, so their neighbours' counts and shares take in part of that weight.", "The remaining notes are on the crystal's structure and ground state.", "r²SCAN puts the magnetic metals Cr, Fe and Co too low in energy beside many of their compounds, so one that has been made can seem unstable, most of all where that element is among its competing phases.", "r²SCAN can give a metal moments that are too large, or that the real one lacks, and can choose the wrong order."], "values": {"filled_shells": {"Co 3d": {"electrons_per_atom": 8.0, "centre_eV": -1.69, "lower_mark_eV": -3.5, "upper_mark_eV": -0.5}, "Ga 4s": {"electrons_per_atom": 1.1, "centre_eV": -6.61, "lower_mark_eV": -9.8, "upper_mark_eV": -3.1}, "Ga 4p": {"electrons_per_atom": 2.1, "centre_eV": -3.7, "lower_mark_eV": -8.4, "upper_mark_eV": -0.8}}, "states_at_the_fermi_level_per_eV_per_atom": 0.39, "mean_states_per_eV_per_atom_in_ranges_from_the_fermi_level": {"−1.5 to 0 eV": 1.13, "−0.3 to 0 eV": 0.57, "0 to 0.3 eV": 0.37, "0 to 1.5 eV": 0.37}, "shares_at_the_fermi_level_percent": {"Co 3d": 59, "Ga 4p": 31, "Ga 4s": 4, "the rest": 6}, "states_at_the_fermi_level_per_eV_per_atom_of_its_element": {"Co 3d": 0.69, "Ga 4s": 0.023, "Ga 4p": 0.18}}, "structure": {"cell": {"a": 3.96, "c": 11.291}, "sites": [["Co", "4e", 0, 0, 0.1167], ["Ga", "4c", 0, 0.5, 0], ["Ga", "4d", 0, 0.5, 0.25]], "relaxed_in": "r²SCAN", "starting_structure": "a calculated one from the Alexandria database"}, "ground_state": {"method": "r²SCAN", "program": "our DFT code", "energy_above_hull_meV_per_atom": 67, "magnetic_order": "antiferromagnetic"}, "notes_on_the_results": {"notes": ["Within 1.5 eV of the Fermi level the density of states, per eV and atom and averaged over about 0.1 eV, is highest (1.85) at −1.15 eV. It stays above half of that from −1.83 to −0.48 eV, which reaches beyond those 1.5 eV. Within 1.5 eV of the Fermi level it is lowest (0.23) at the upper end of that range.", "The remaining notes are on the crystal's structure and ground state.", "The crystal lies 67 meV per atom above another structure of this formula, one built by analogy with a form of CoZnGa, in space group P4/mmm."]}, "run_times": {"this_property": ["Our DFT code, r²SCAN single point with density of states (12 atoms, 7×7×7 k-mesh, 2,028-point k-mesh for the density of states, spin-polarised): 77 s on 16 vCPUs (AMD EPYC)."]}}